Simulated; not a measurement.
{"formula": "La2IrCu", "space_group": "P4/mmm", "property": "plasma frequency and Fermi velocity", "method": {"name": "r²SCAN", "program": "The DFT code and BoltzTraP2 26.3.1", "known_error": "In our tests on 28 metals, its plasma frequencies missed the measured ones by 13% in the median and were mostly too high, most of all in the magnets Fe and FeSn, at 1.7 and 2.6 times the measured."}, "notes": ["BoltzTraP2 interpolated the bands from 196 irreducible k-points. The sums over the Fermi surface are at 300 K, without spin–orbit coupling. The plasma frequency is Drude's, unscreened. All electrons are taken to have one mean free path λ, which isn't calculated. Correlations that make electrons heavier are left out."], "caution": "The crystal's structure or ground state is in some doubt; see the notes after the results.", "values": {"plasma_frequency_eV": 4.8, "rms_fermi_velocity_1e5_m_per_s": 5.51, "resistivity_times_mean_free_path_1e-16_ohm_m2": 12.3, "lowest_plasma_frequency_eV": 4.21, "highest_plasma_frequency_eV": 5.06, "resistivity_times_mean_free_path_along_best_axis_1e-16_ohm_m2": 10.9, "resistivity_times_mean_free_path_along_worst_axis_1e-16_ohm_m2": 16.6}, "structure": {"cell": {"a": 3.622, "c": 7.259}, "sites": [["La", "2g", 0, 0, 0.2371], ["Ir", "1c", 0.5, 0.5, 0], ["Cu", "1d", 0.5, 0.5, 0.5]], "relaxed_in": "r²SCAN", "starting_structure": "a guess, made by putting other elements into a known structure and scaling its cell"}, "ground_state": {"method": "r²SCAN", "program": "dft", "energy_above_hull_meV_per_atom": 133, "magnetic_order": "none"}, "notes_on_the_results": {"notes": ["The plasma frequency is 5.06 eV in the ab plane and 4.21 along c, with a root mean square of 4.80. On their own k-mesh, these sums have 0.69 states per eV and atom at the Fermi level.", "The resistivity times λ is 10.9 × 10⁻¹⁶ Ω m² in the ab plane and 16.6 along c, with a harmonic mean of 12.3.", "The remaining notes are on the crystal's structure and ground state.", "Another structure of this formula, one from OQMD in space group P2_1/m, lies 132 meV per atom below the crystal."]}, "run_times": {"this_property": ["r²SCAN single point with band energies, 3 runs (4 atoms, 486 k-points): from 11 s (bands at 90 k-points) to 14 s (bands at 196 k-points) on 4 vCPUs, summing to 37 s.", "BoltzTraP2, band interpolation and Boltzmann transport, 2 runs (4 atoms, 4 bands): 5 s (90 irreducible k-points) and 5 s (196 irreducible k-points) on 4 vCPUs (AMD EPYC).", "Together these used 3.1 vCPU-minutes."]}}